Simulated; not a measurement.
{"formula": "Sr2Ge3O8", "space_group": "C2/m", "property": "point defect", "of": {"defect": "interstitial H"}, "method": {"name": "r²SCAN supercell at one k-point, searched from several starting structures in PBEsol, corrected for its size, and set against HSE06's band edges", "program": "VASP 6.6.1, with our DFT code for the band edges and the permittivity, and pydefect 0.10.1 for the correction", "known_error": "Hydrogen's levels were 0.07 eV from measured ones on average in eight semiconductors, though in wide gaps it came out deep where a shallow state is also seen; formation energies were 0.5 eV off for Schottky and Frenkel pairs, nearly all in halides, and a like calculation of neutral oxygen vacancies was 0.8 eV off."}, "notes": ["Charges from +1 to −1 were calculated, in a supercell of 78 atoms whose images lie 9.9 Å apart. There, at one mean-value k-point, away from Γ, VASP relaxed eleven defect structures with PBEsol, and then, with r²SCAN, the best at each charge that the defect held. A relaxation stops, often at its first step in the second functional, once it is predicted to gain under 4 meV more in the first or 8 meV in the second, and that gain is counted. One that runs out of steps may have up to 50 meV left. The size correction (after Kumagai and Oba) uses a static permittivity of 8.1 to 15.4 by axis.", "Only its likeliest places were calculated, so a lower one may have been missed. Only the nearest neighbours are listed, so longer bonds may be left out. HSE06 often makes so wide a gap too narrow, by a few tenths of an eV or, in the widest, by over 2 eV, so levels may lie further from one edge or both than is given, and one just inside the true gap may be missed. The edges' error also passes into the formation energies of charged states, and of those with a shallow or localised carrier.", "The remaining notes are on the crystal's structure and ground state.", "The gap in r²SCAN is typically 20 to 30% too narrow, by our tests."], "values": {"host_band_gap_eV": 4.67, "stable_charges": [1, -1], "transition_levels": [{"charges": "+1/-1", "above_valence_band_eV": 3.8, "below_conduction_band_eV": 0.87}], "formation_energy_with_fermi_level_at_valence_band_top_eV": {"+1": -1.96, "-1": 5.64}, "formation_energy_with_fermi_level_in_mid_gap_eV": 0.37, "growth_for_these_energies": {"favours_the_defect": "most", "chemical_potentials_from_elements_at_0_K_eV": {"H": -0.71}, "in_equilibrium_with": ["H₂ gas at 1000 K and 1 bar"]}}, "structure": {"cell": {"a": 11.768, "b": 5.973, "c": 4.969, "beta": 109.83}, "sites": [["Sr", "4i", 0.2778, 0, 0.8312], ["Ge", "2a", 0, 0, 0], ["Ge", "4h", 0, 0.2639, 0.5], ["O", "4i", 0.0936, 0, 0.3969], ["O", "4i", 0.3983, 0, 0.5256], ["O", "8j", 0.0904, 0.218, 0.8828]], "relaxed_in": "r²SCAN", "starting_structure": "a calculated one from the Alexandria database"}, "ground_state": {"method": "r²SCAN", "program": "our DFT code", "energy_above_hull_meV_per_atom": 51, "magnetic_order": "none"}, "notes_on_the_results": {"notes": ["Aligned by the mean electrostatic potential, HSE06's valence-band top lies 0.86 eV below r²SCAN's, and its conduction-band bottom 0.32 eV above r²SCAN's, whose gap is 3.49 eV with the supercell's settings. Unless it is said below, a deep level stays put while those edges move, so its depth changes by that edge's shift.", "The level (+1/−1) takes more than one electron at once (negative U), and there the charge 0 lies 0.82 eV higher by a hydrogen-like estimate.", "At a charge of +1, it has 1 O at 0.99 Å. At a charge of −1, it has 1 Ge at 1.57 Å and 1 Sr at 2.40 Å, and 2 O atoms have moved 0.6 to 0.7 Å away from it.", "H₂ is taken as no richer than at 1000 K and 1 bar, and all else is at 0 K. Steam and hydrogen's other gaseous compounds are counted only as solids at 0 K, so in a crystal that hydrogen reduces easily the true formation energy is higher. With the Fermi level less than 1.96 eV above the valence-band top its energy is below zero, so it would form until it had pushed the Fermi level back."]}, "run_times": {"this_property": ["Our DFT code, r²SCAN single point (13 atoms, 60 k-points): 10 s on 4 vCPUs (Intel Xeon).", "Our DFT code, HSE06 single point with band energies (13 atoms, 32 k-points, bands at 2 k-points): 39 s on 16 vCPUs (Intel Xeon).", "Our DFT code, r²SCAN single point with band energies (13 atoms, 135 k-points, bands at 4 k-points): 15 s on 4 vCPUs (Intel Xeon).", "Our DFT code, r²SCAN DFPT Γ-point phonons, permittivity and Born charges with their ground state (13 atoms, 60 k-points, further k-points of its own for the field's response): 25 s on 16 vCPUs (AMD EPYC).", "pydefect, finite-size charge corrections, 14 runs: 2 s each on 4 vCPUs (Intel Xeon), summing to 28 s.", "Its runs, timed or not, include those on the perfect crystal, and any on an element, but not those behind its hull of competing phases."]}}